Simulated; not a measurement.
{"formula": "Sr2TiTaO6", "space_group": "P4/mmm", "property": "Bader charges", "method": {"name": "r²SCAN+U (U = 1.4 eV on Ti), with Bader's analysis of the density", "program": "our DFT code", "known_error": "In our tests on over 100 crystals, our DFT code's and VASP's mean charges of an element differed by 0.01 e in the median, and by about 0.3 e at most, in perchlorates, where our DFT code's match a calculation with all the electrons."}, "notes": ["A Bader charge is not an oxidation state: in a salt it's usually smaller, and in an alloy it also counts how the atoms share the space.", "Our own script averages the atoms' charges, and gives any maximum of the density on a bond between two like atoms of a non-metal or metalloid to those atoms.", "Electrons between the atoms, as in an electride, count as an atom's unless the density has a maximum there.", "The values leave out spin–orbit coupling.", "The remaining notes are on the crystal's structure and ground state.", "r²SCAN+U can choose the wrong magnetic order, or give one to a crystal that really has none.", "A U can give moments to a compound with one d electron that really has none, as it does the metal SrVO₃, and VO₂, whose ions really pair."], "caution": "The crystal's structure or ground state is in some doubt; see the notes after the results.", "values": {"mean_charges_e": {"Sr": 1.63, "Ti": 2.17, "Ta": 2.87, "O": -1.38}, "mean_basin_volumes_Å3": {"Sr": 16.1, "Ti": 7.3, "Ta": 9.1, "O": 13.0}}, "structure": {"cell": {"a": 3.979, "c": 8.007}, "sites": [["Sr", "2g", 0, 0, 0.2301], ["Ti", "1c", 0.5, 0.5, 0], ["Ta", "1d", 0.5, 0.5, 0.5], ["O", "2e", 0, 0.5, 0.5], ["O", "2f", 0, 0.5, 0], ["O", "2h", 0.5, 0.5, 0.254]], "relaxed_in": "r²SCAN+U (U = 1.4 eV on Ti)", "starting_structure": "a calculated one from the Alexandria database"}, "ground_state": {"method": "r²SCAN+U", "program": "our DFT code", "energy_above_hull_meV_per_atom": 26, "magnetic_order": "antiferromagnetic"}, "notes_on_the_results": {"notes": ["The remaining notes are on the crystal's structure and ground state.", "The crystal lies 26 meV per atom above another structure of this formula, one from Alexandria in space group P-1.", "The crystal comes out as a metal with its U, which suits insulators: a U favours moments, and an order of charges or orbitals that would open a gap can be missed."]}, "run_times": {"this_property": ["Our DFT code, r²SCAN+U single point with Bader charges (20 atoms, 324 k-points, spin-polarised): 27 s on 16 vCPUs (Intel Xeon)."]}}